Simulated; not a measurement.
{"formula": "Y8RhGa3", "space_group": "P6_3mc", "property": "relaxed structure and formation energy", "method": {"name": "r²SCAN", "program": "dft", "known_error": "On alloys and other crystals with few anions or none in our tests, it missed measured formation enthalpies by 0.05 eV per atom and volumes by 1.5% on average. Its competing phases and elements may have used any of our builds. Put on one zero, their energies agreed within 0.13 meV per atom in nine of ten, but about one magnetic run in fifty ended in another state."}, "notes": ["The hull is built from a list of measured and predicted phases of these elements, in the same method. Most of those were relaxed by a learned potential and then loosely by DFT, which in a few left the potential's cell as it was.", "In our tests the cohesive energies of 22 transition metals missed by 0.4 eV per atom on average, and a compound carries its elements' errors in proportion.", "A label such as Y1 counts that element's sites, in the structure's order.", "The formation energy is relative to hcp Y (ferromagnetic in r²SCAN, unlike the real metal; the moments lower that metal by about 40 meV per Y atom), fcc Rh and α-Ga.", "Our list of phases has no other structure of this formula, so none was compared."], "caution": "Some of these results are doubtful; see the notes after them.", "structure": {"cell": {"a": 10.067, "c": 7.051}, "sites": [["Y", "2a", 0, 0, 0], ["Y", "2b", "1/3", "2/3", 0.1006], ["Y", "6c", 0.1705, 0.8295, 0.7761], ["Y", "6c", 0.4648, 0.5352, 0.4718], ["Rh", "2b", "1/3", "2/3", 0.7112], ["Ga", "6c", 0.1641, 0.8359, 0.2222]], "relaxed_in": "r²SCAN", "before_relaxation": {"source": "a guess, made by putting other elements into a known structure and scaling its cell", "space_group": "P6_3mc", "cell": {"a": 10.11, "c": 6.89}, "sites": [["Y", "2a", 0, 0, 0], ["Y", "2b", "1/3", "2/3", 0.0977], ["Y", "6c", 0.1771, 0.8229, 0.7792], ["Y", "6c", 0.4644, 0.5356, 0.4861], ["Rh", "2b", "1/3", "2/3", 0.7111], ["Ga", "6c", 0.1634, 0.8366, 0.2383]]}}, "values": {"formation_energy_eV_per_atom": -0.574, "energy_above_hull_meV_per_atom": 8, "cohesive_energy_eV_per_atom": 4.48, "band_gap_eV": 0.0, "states_at_fermi_level_per_eV_per_atom": 0.09, "unenhanced_sommerfeld_coefficient_mJ_per_K2_per_mol_of_atoms": 0.2, "density_g_per_cm3": 5.49, "volume_Å3_per_atom": 25.78, "magnetic_order": "none", "dimensions_of_bonding": 3, "is_polar": true, "nearest_neighbours_Å": {"Y–Rh": 2.75, "Y–Ga": 2.94}, "neighbours": {"Y1": "6 Ga (3 at 3.26 and 3 at 3.47 Å) and 8 Y (3 at 3.37, 2 at 3.53 and 3 at 3.55 Å)", "Y2": "1 Rh at 2.75 Å, 3 Ga at 3.07 Å and 9 Y (3 at 3.48, 3 at 3.64 and 3 at 3.65 Å)", "Y3": "1 Rh at 2.88 Å, 3 Ga (2 at 2.94 and 1 at 3.15 Å) and 7 Y at 3.37 to 3.65 Å", "Y4": "1 Rh at 2.85 Å, 4 Ga (2 at 3.21 and 2 at 3.72 Å) and 8 Y at 3.38 to 3.73 Å", "Rh": "7 Y (1 at 2.75, 3 at 2.85 and 3 at 2.88 Å)", "Ga": "10 Y at 2.94 to 3.72 Å"}, "lowest_mixture_of_other_formulas": [{"formula": "Y3Ga2", "space_group": "I4/mcm", "share_of_atoms": 0.625, "formation_energy_eV_per_atom": -0.653, "structure_is_from": "the Materials Project"}, {"formula": "Y3Rh", "space_group": "Pnma", "share_of_atoms": 0.333, "formation_energy_eV_per_atom": -0.52, "structure_is_from": "the Materials Project"}, {"formula": "Y", "share_of_atoms": 0.042}], "energy_above_that_mixture_meV_per_atom": 8}, "notes_on_the_results": {"notes": ["DFT reaches this structure both by itself and after a learned potential has taken the relaxation's first steps. No distortion of lower symmetry was looked for, except any that an order of spins or orbitals brings, so the crystal may be unstable against one.", "The states at the Fermi level are averaged over about 0.1 eV. Its bands overlap so little that this average may be what gives it most of them, so they and the Sommerfeld coefficient are only rough.", "No lower state came from starting with parallel spins.", "Any gap is under 0.05 eV, as the valence and conduction bands touch or nearly do. They are at most 0.01 eV apart.", "Its bands, in r²SCAN, touch or overlap only slightly, and that functional can close a real gap."]}, "run_times": {"relaxation_and_ground_state": ["The learned potential PET-MAD, first guess at the structure, which DFT may not use (24 atoms): 9 s on 4 vCPUs (AMD EPYC).", "r²SCAN single point, 3 runs (24 atoms): from 42 s (80 k-points, light settings) to 3.0 min (36 k-points, spin-polarised) on 4 vCPUs (Intel Xeon), summing to 6.0 min.", "r²SCAN single point, 3 runs (24 atoms): from 25 s (175 k-points) to 40 s (80 k-points, spin-polarised, light settings) on 16 vCPUs (Intel Xeon), summing to 1.7 min.", "r²SCAN relaxation, 2 runs (24 atoms): 26 s (36 k-points, 5 steps) and 39 s (80 k-points, 6 steps) on 16 vCPUs (Intel Xeon).", "r²SCAN single point with band energies, 4 runs (24 atoms, 45 k-points): from 19 s (bands at 17 k-points) to 1.7 min (bands at 132 k-points) on 16 vCPUs (Intel Xeon), summing to 3.1 min.", "Together these used 2.0 vCPU-hours."]}}